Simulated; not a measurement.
{"formula": "Ge3SiO8", "space_group": "P3_221", "property": "point defect", "of": {"defect": "Cl on O's site", "site": ["O", "6c", 0.1943, 0.5485, 0.9233]}, "method": {"name": "r²SCAN supercell at one k-point, searched from several starting structures in PBEsol, relaxed in VASP, given its energies by single points in our DFT code, corrected for its size, and set against HSE06's band edges, with VASP's changes of energy in a larger supercell of 144 atoms", "program": "VASP 6.6.1 for the supercells' structures, with our DFT code for their energies, our DFT code for the band edges and the permittivity, and pydefect 0.10.1 for the correction", "known_error": "Twenty donors' levels were 0.15 eV from measured ones on average, but the seven deeper than 0.1 eV were 0.4 off and the worst 1.4; formation energies were 0.5 eV off for Schottky and Frenkel pairs, nearly all in halides, and a like calculation of neutral oxygen vacancies was 0.8 eV off; those tests had no larger supercell. All those tests but the oxygen vacancies' had VASP's energies for the supercells, and not our DFT code's. The cells weren't relaxed again in our DFT code, which would usually change the energies only slightly. A capture's relaxation and emission peak are more sensitive to that."}, "notes": ["Only the nearest neighbours are listed, so longer bonds may be left out. An element's sites are numbered in the order in which the structure lists them. HSE06 often makes so wide a gap too narrow, by a few tenths of an eV or, in the widest, by over 2 eV, so levels may lie further from one edge or both than is given, and one just inside the true gap may be missed. The edges' error also passes into the formation energies of charged states, and of those with a shallow or localised carrier.", "The remaining notes are on the crystal's structure and ground state.", "The gap in r²SCAN is typically 20 to 30% too narrow, by our tests."], "caution": "Some of these results are doubtful; see the notes after them.", "values": {"host_band_gap_eV": 5.85, "stable_charges": [1, -1], "further_charges_may_be_stable": true, "transition_levels": [{"charges": "+1/-1", "above_valence_band_eV": 4.42, "below_conduction_band_eV": 1.44}], "formation_energy_with_fermi_level_at_valence_band_top_eV": {"+1": -2.04, "0": 2.43, "-1": 6.79}, "formation_energy_with_fermi_level_in_mid_gap_eV": 0.88, "growth_for_these_energies": {"favours_the_defect": "most", "chemical_potentials_from_elements_at_0_K_eV": {"Cl": -1.37, "O": -2.73}, "in_equilibrium_with": ["the phases into which the crystal would decompose, in its place", "elemental Ge", "solid GeO₂ from the Materials Project", "solid GeCl₄ from the Materials Project"]}, "capture_of_a_carrier": {"charge_before": -1, "captures": "hole", "zero_phonon_line_eV": 4.35, "relaxation_energy_eV": 1.76, "mean_phonon_energy_meV": 51, "huang_rhys_factor": null, "classical_barrier_to_nonradiative_capture_eV": 0.96, "emission_peak_if_radiative_eV": 2.6, "emission_width_at_300_K_eV": 0.81}}, "structure": {"cell": {"a": 9.944, "c": 5.6}, "sites": [["Ge", "3a", 0.2703, 0, "2/3"], ["Ge", "6c", 0.2274, 0.73, 0.0142], ["Si", "3a", 0.7774, 0, "2/3"], ["O", "6c", 0.0523, 0.7101, 0.109], ["O", "6c", 0.0579, 0.1987, 0.0944], ["O", "6c", 0.1476, 0.4494, 0.4339], ["O", "6c", 0.1943, 0.5485, 0.9233]], "relaxed_in": "r²SCAN", "starting_structure": "an ordered model of a disordered alloy, made by putting other elements into a structure from the Materials Project or the Crystallography Open Database and relaxing it with the learned potential PET-OMat"}, "ground_state": {"method": "r²SCAN", "program": "our DFT code", "energy_above_hull_meV_per_atom": 51, "magnetic_order": "none"}, "notes_on_the_results": {"notes": ["Charges from +1 to −1 were calculated, in a supercell of 72 atoms whose images lie 9.9 Å apart. There, at one mean-value k-point, away from Γ, VASP relaxed 36 defect structures with PBEsol, and then, with r²SCAN, the best at each charge that the defect held. A relaxation stops, often at its first step in the second functional, once it is predicted to gain under 4 meV more in the first or 8 meV in the second, and that gain is counted. One that runs out of steps may have up to 50 meV left. The size correction (after Kumagai and Oba) uses a static permittivity of 5.5 to 5.7 by axis. Each of three sites of O had its own search through the charges. The numbers here are for the site O4, on which the defect costs least in r²SCAN, to within 0.05 eV, at a charge of −1. Of the four sites that O has, only three were calculated.", "Aligned by the mean electrostatic potential, HSE06's valence-band top lies 0.86 eV below r²SCAN's, and its conduction-band bottom 0.37 eV above r²SCAN's, whose gap is 4.63 eV with the supercell's settings. Unless it is said below, a deep level stays put while those edges move, so its depth changes by that edge's shift.", "The formation energies and levels are from single points in our DFT code with r²SCAN, at the same k-point, on the structures that VASP relaxed: the perfect cell's and the defect's at charges of +1, 0 and −1. The elements' energies are our DFT code's too, as the chemical potentials are. The structures, the spins, the orbitals that decide which states count, the changes in the larger supercell and the relaxation that follows a capture are VASP's. So are r²SCAN's own gap and band edges above, and the energy by which the perfect crystal traps a carrier, which therefore compares only roughly with the energies here. Any other structure's energy is VASP's, plus the two codes' difference at the nearest of those charges.", "With r²SCAN, VASP also relaxed the states that are stable or nearly so in a larger supercell, of 144 atoms whose images lie 11.4 Å apart, and corrected them likewise. That changed their energies by +0.09 eV at +1, +0.01 eV at 0 and +0.03 eV at −1. The results include those changes, while the structures, the relaxation that follows a capture and any other state's energy are the first cell's. Counting from the valence-band top, the first cell alone gave (+1/−1) at 4.45 eV.", "The level (+1/−1) takes more than one electron at once, but there the charge 0 lies 0.06 eV higher, so near that a negative U isn't shown.", "At a charge of +1, it has 1 Ge at 2.11 Å, where O had 2 Ge at 1.74 Å (of which 1 Ge is now 3.01 Å away), and lies 0.3 Å off the site, and one Ge atom has moved 1.3 Å away from the defect's site. At a charge of −1, it has 1 Ge at 2.07 Å, where O had 2 Ge at 1.74 Å (of which 1 Ge is now 3.30 Å away), and lies 0.4 Å off the site, and one Ge atom has moved 1.6 Å away from the defect's site.", "These energies put the crystal 51 meV per atom above its competing phases of other formulas, so it is taken as level with them, which narrows the chemical potentials' range or fixes them.", "At a charge of −1 the defect can capture a hole from the valence-band top, which frees 4.35 eV. The atoms then move, by 7.2 amu^½ Å in mass-weighted distance, and give 1.76 eV to phonons, so the emission peaks at 2.60 eV. Of that relaxation, 0.23 eV is the correction for the cell's size, mostly for the ions' polarisation beyond it. The motion and its forces are only those within the cell. By the forces that set off that motion, the phonons' mean energy is 51 meV, and so the Huang–Rhys factor is 35. That makes the band 0.70 eV wide at half its height in the cold, and 0.81 eV at 300 K. The two states' parabolas cross 0.96 eV up, which is the classical barrier to capture without light. Any error in HSE06's gap passes into these energies. This capture is at the level (0/−1), 4.35 eV above the valence-band top and 1.50 eV below the conduction-band bottom. That isn't among the levels above, since the state at a charge of 0 misses being stable by 0.06 eV where it comes nearest. In that state, with one unpaired electron and 46% of the atoms' spin on one Ge, it has 1 Ge at 2.08 Å, where O had 2 Ge at 1.74 Å (of which 1 Ge is now 3.16 Å away), and lies 0.4 Å off the site, and one Ge atom has moved 1.3 Å away from the defect's site. Stiff modes rule the phonons' mean energy, and far softer ones the atoms' motion, so that Huang–Rhys factor can't be trusted. The hole is taken from its band's edge, though by this method it first traps itself in this crystal, by 0.81 eV, which would lower the zero-phonon line by as much. In our tests in GaN, this method's emission peaks were 0.15 to 0.9 eV too low.", "The levels on the other sites are only for information, and are from r²SCAN's energies in the first supercell, counted from HSE06's valence-band top. On O2 it costs 0.26 eV more in mid-gap, and has (+1/0) at 4.37 eV; (0/−1) unsettled at 5.29 eV. On O1 it costs 0.51 eV more in mid-gap, and has (+1/−1) at 4.35 eV.", "Cl₂ and O₂ are taken as no richer than at 1000 K and 1 bar, and all else is at 0 K. With the Fermi level less than 2.04 eV above the valence-band top its energy is below zero, so it would form until it had pushed the Fermi level back. No growth is in equilibrium with so unstable a crystal. Its own atoms' chemical potentials are on average 0.05 eV higher than those that are used, and one element's may be many times that, which would shift the formation energies, but not the levels. The supercell's shape and volume were held, and the strain around this Cl reaches its images, so the formation energies may be too high or too low."]}, "run_times": {"this_property": ["Our DFT code, r²SCAN single point, 5 runs: from 19 s (72 atoms, 1 k-point, charged cell) to 44 s (72 atoms, 1 k-point, spin-polarised) on 4 vCPUs (Intel Xeon), summing to 2.5 min.", "Our DFT code, HSE06 single point with band energies (36 atoms, 16 k-points, bands at 2 k-points): 92 s on 16 vCPUs (AMD EPYC).", "Our DFT code, r²SCAN single point with band energies (36 atoms, 36 k-points, bands at 4 k-points): 26 s on 4 vCPUs (AMD EPYC).", "Our DFT code, r²SCAN DFPT Γ-point phonons, permittivity and Born charges with their ground state (36 atoms, 36 k-points, further k-points of its own for the field's response): 3.3 min on 16 vCPUs (AMD EPYC).", "pydefect, finite-size charge corrections, 41 runs: 2 to 3 s each on 4 vCPUs (AMD EPYC), summing to 1.8 min.", "Its runs, timed or not, include those on the perfect crystal, and any on an element, but not those behind its hull of competing phases."]}}